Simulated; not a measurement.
{"formula": "MgCdTe2", "space_group": "P-4m2", "property": "point defect", "of": {"defect": "F on Te's site"}, "method": {"name": "HSE06 supercell at one k-point, with the atoms held where r²SCAN+rVV10 left them after a search in PBEsol, and corrected for its size", "program": "VASP 6.6.1, with our DFT code for the band gap and the permittivities, and pydefect 0.10.1 for the correction", "known_error": "Twenty donors' levels were 0.13 eV from measured ones on average, but the eight deeper than 0.1 eV were 0.3 off and the worst 1.2."}, "notes": ["Charges from +1 to −3 were calculated, in a supercell of 48 atoms whose images lie 12.1 Å apart. There, at one mean-value k-point, away from Γ, VASP relaxed 22 defect structures with PBEsol, and then, with r²SCAN+rVV10, the best at each charge that the defect held. A relaxation stops, often at its first step in the second functional, once it is predicted to gain under 4 meV more in the first or 8 meV in the second, and that gain is counted. One that runs out of steps may have up to 50 meV left. The size correction (after Kumagai and Oba) uses a static permittivity of 8.6 to 8.7 by axis.", "Only the nearest neighbours are listed, so longer bonds may be left out.", "The remaining notes are on the crystal's structure and ground state.", "The gap in r²SCAN+rVV10 is typically 20 to 30% too narrow, by our tests.", "With spin–orbit coupling a gap in r²SCAN+rVV10 is usually too narrow, so it needn't be nearer the real one than the gap without."], "values": {"host_band_gap_eV": 2.37, "stable_charges": [1, -1], "transition_levels": [{"charges": "+1/-1", "above_valence_band_eV": 1.7, "below_conduction_band_eV": 0.66}]}, "structure": {"cell": {"a": 4.589, "c": 6.454}, "sites": [["Mg", "1a", 0, 0, 0], ["Cd", "1c", 0.5, 0.5, 0.5], ["Te", "2g", 0, 0.5, 0.2445]], "relaxed_in": "r²SCAN+rVV10", "starting_structure": "a calculated one from the Materials Project"}, "ground_state": {"method": "r²SCAN+rVV10", "program": "our DFT code", "energy_above_hull_meV_per_atom": 3, "magnetic_order": "none"}, "notes_on_the_results": {"notes": ["VASP then ran HSE06 on four of the defect's structures and on the perfect cell, with the atoms held. Those are the states that were stable in r²SCAN or might become so, and the hybrid hasn't tested any other charge. The valence-band top is the perfect cell's highest level, moved by r²SCAN's step from its k-point to the true top, and the gap of 2.4 eV is HSE06's by our DFT code. These values leave out spin–orbit coupling, which narrows the ground state's gap by 0.25 eV.", "As the Fermi level rises through the gap, the defect's charge goes from +1 to −1. (+1/−1) lies 1.70 eV above the valence-band top and 0.66 eV below the conduction-band bottom. It takes more than one electron at once (negative U), and there the charge 0 lies 0.46 eV higher.", "Counting from the valence-band top, the study from r²SCAN+rVV10's energies, in the same gap, has (+1/−1) at 1.50 eV.", "At a charge of +1, it has 2 Mg at 1.92 Å, where Te had 2 Mg at 2.78 Å and 2 Cd at 2.83 Å (of which 2 Cd are now 4.22 to 4.46 Å away), and lies 1.1 Å off the site, and 2 Cd atoms have moved 0.7 to 0.8 Å away from the defect's site. At a charge of −1, it has 2 Mg at 1.90 Å, where Te had 2 Mg at 2.78 Å and 2 Cd at 2.83 Å (of which 2 Cd are now 3.48 Å away), and lies 1.5 Å off the site, and 2 Cd atoms have moved 0.9 Å towards the defect's site."]}, "run_times": {"this_property": ["Our DFT code, r²SCAN single point, 2 runs (4 atoms): 6 s (64 k-points) and 6 s (256 k-points) on 4 vCPUs (AMD EPYC).", "Our DFT code, r²SCAN single point with band energies, 3 runs (4 atoms): from 4 s (245 k-points, bands at 4 k-points) to 9 s (64 k-points, bands at 66 k-points) on 4 vCPUs, summing to 19 s.", "Our DFT code, HSE06 single point with band energies (4 atoms, 64 k-points, bands at 1 k-point): 11 s on 16 vCPUs (AMD EPYC).", "Our DFT code, r²SCAN DFPT Γ-point phonons, permittivity and Born charges with their ground state (4 atoms, 108 k-points, further k-points of its own for the field's response): 1.9 min on 4 vCPUs (Intel Xeon Platinum 8259CL).", "pydefect, finite-size charge corrections, 29 runs: 2 to 4 s each on 4 vCPUs, summing to 66 s.", "Its runs, timed or not, include those on the perfect crystal, and the semilocal search for the defect's structures."]}}